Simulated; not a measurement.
{"formula": "Mo3Si4", "space_group": "I4/mmm", "property": "surface energy and work function", "of": {"face": "(0 0 1)", "terminations": ["Si, with Mo at 1.30 Å beneath it as cut", "Si, with Mo at 1.23 Å beneath it as cut"]}, "method": {"name": "r²SCAN on a slab", "program": "dft", "known_error": "In our r²SCAN tests, work functions were 0.2 eV too low on average and up to 0.7 (37 faces of 16 crystals), and five elements' mean surface energies within 21% of measurement; compounds' are untested."}, "notes": ["The surface stress is rough: in our test on one face of a metal, it went from 0.8 to 1.9 N/m with the mesh and the thickness.", "The slab's two sides differ, so its energy and stress are their means, and any pair of numbers is in the order of the terminations.", "The slab is bare and stoichiometric. A learned potential (PET-OMat) chose its cut and starting positions, from which r²SCAN relaxed it, with its middle held. A reconstruction may have been missed, and no other thickness was tried."], "values": {"mean_surface_energy_J_per_m2": 2.36, "work_function_eV": [4.5, 4.38], "mean_tensile_surface_stress_averaged_over_directions_N_per_m": -0.3, "outer_atoms_move_out_from_slab_middle_A": [{"Si": -0.13}, {"Si": -0.12}]}, "structure": {"cell": {"a": 3.184, "c": 18.898}, "sites": [["Mo", "2a", 0, 0, 0], ["Mo", "4e", 0, 0, 0.2941], ["Si", "4e", 0, 0, 0.141], ["Si", "4e", 0, 0, 0.4311]], "relaxed_in": "r²SCAN", "starting_structure": "a calculated one from the Alexandria database", "slab": {"atoms": 14, "thickness_A": 18.9, "surface_cell": {"a": 3.18, "b": 3.18, "gamma": 90.0}}}, "ground_state": {"method": "r²SCAN", "program": "dft", "energy_above_hull_meV_per_atom": 34, "magnetic_order": "none"}, "notes_on_the_results": {"notes": ["The cut breaks 39.5 Si–Si (2.63 Å) and 19.7 Mo–Si (2.59 to 2.67 Å) bonds per nm², for the two new faces together."]}, "run_times": {"this_property": ["The learned potential PET-OMat, first guess at the structure, which DFT may not use (7 atoms): 16 s on 4 vCPUs (Intel Xeon).", "The learned potential PET-OMat, screening and relaxations of candidate slabs, 3 runs (at most 112 atoms): from 32 s (1 face) to 1.7 min (14 faces) on 16 vCPUs, summing to 3.0 min.", "r²SCAN relaxation in a fixed cell (35 atoms, 32 k-points, cell with vacuum, 6 steps): 29 s on 16 vCPUs (AMD EPYC).", "r²SCAN single point (35 atoms, 72 k-points, cell with vacuum): 50 s on 16 vCPUs (Intel Xeon).", "r²SCAN single point, 2 runs (7 atoms): 51 s (2,088 k-points) and 81 s (2,023 k-points) on 4 vCPUs.", "r²SCAN relaxation in a fixed cell, 2 runs (cell with vacuum): 11 s (14 atoms, 144 k-points, 5 steps) and 38 s (28 atoms, 48 k-points, 6 steps) on 16 vCPUs (AMD EPYC).", "r²SCAN single point, 2 runs: 28 s (14 atoms, 289 k-points, cell with vacuum) and 51 s (7 atoms, 2,142 k-points) on 4 vCPUs (AMD EPYC).", "r²SCAN single point (28 atoms, 102 k-points, cell with vacuum): 46 s on 16 vCPUs (AMD EPYC).", "Together these used 1.8 vCPU-hours.", "These runs were for 3 cuts of its faces together."]}}